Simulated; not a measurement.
{"formula": "Pt3Sb", "space_group": "Cmmm", "property": "Bader charges", "method": {"name": "r²SCAN, with Bader's analysis of the density", "program": "our DFT code", "known_error": "In our tests on over 100 crystals, our DFT code's and VASP's mean charges of an element differed by 0.01 e in the median, and by about 0.3 e at most, in perchlorates, where our DFT code's match a calculation with all the electrons."}, "notes": ["Sites are numbered by element in the order of the structure's list, and are given only where an element's atoms differ by 0.05 e or more.", "A Bader charge is not an oxidation state: in a salt it's usually smaller, and in an alloy it also counts how the atoms share the space.", "Our own script averages the atoms' charges, and gives any maximum of the density on a bond between two like atoms of a non-metal or metalloid to those atoms.", "Electrons between the atoms, as in an electride, count as an atom's unless the density has a maximum there.", "The values leave out spin–orbit coupling."], "values": {"mean_charges_e": {"Pt": -0.34, "Sb": 1.01}, "charges_of_unlike_sites_e": {"Pt1": -0.23, "Pt2": -0.39}, "mean_basin_volumes_Å3": {"Pt": 17.5, "Sb": 15.5}}, "structure": {"cell": {"a": 5.455, "b": 6.98, "c": 3.567}, "sites": [["Pt", "2a", 0, 0, 0], ["Pt", "4f", 0.25, 0.25, 0.5], ["Sb", "2b", 0.5, 0, 0]], "relaxed_in": "r²SCAN", "starting_structure": "a calculated one from the Alexandria database"}, "ground_state": {"method": "r²SCAN", "program": "our DFT code", "energy_above_hull_meV_per_atom": 122, "magnetic_order": "none"}, "notes_on_the_results": {"notes": ["The remaining notes are on the crystal's structure and ground state.", "Another structure of this formula, one from the Materials Project in space group I4/mmm, lies 43 meV per atom below the crystal."]}, "run_times": {"this_property": ["Our DFT code, r²SCAN single point with Bader charges (4 atoms, 3,072 k-points): 41 s on 4 vCPUs (Intel Xeon)."]}}